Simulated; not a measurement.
{"formula": "LiAcZr2N4", "space_group": "Cmcm", "property": "refractive index and optical absorption", "method": {"name": "r²SCAN by independent particles, moved to HSE06's gap, without excitons, local fields, phonons or spin–orbit coupling", "program": "dft", "known_error": "In our tests on 54 crystals with direct gaps over 1.2 eV, it missed the refractive index measured below the gap by 3% on average, while Abbe numbers were about a quarter too high, and absorption near the edge was often only half the measured."}, "notes": ["Coordinates of k are in the reciprocal axes of the conventional cell."], "caution": "The crystal's structure or ground state is in some doubt; see the notes after the results.", "structure": {"cell": {"a": 3.365, "b": 11.041, "c": 11.225}, "sites": [["Li", "4c", 0, 0.1649, 0.25], ["Ac", "4c", 0, 0.8969, 0.25], ["Zr", "8f", 0, 0.3643, 0.557], ["N", "4a", 0, 0, 0], ["N", "4c", 0, 0.5725, 0.25], ["N", "8f", 0, 0.2599, 0.1063]], "relaxed_in": "r²SCAN", "starting_structure": "a calculated one from the Alexandria database"}, "values": {"refractive_index_at_long_wavelengths": 2.89, "electronic_permittivity": 8.36, "refractive_index_at_589_nm": 3.26, "refractive_index_at_589_nm_by_polarisation": {"along a": 3.62, "along b": 3.14, "along c": 3.02}, "birefringence_at_long_wavelengths": 0.178, "birefringence_at_589_nm": 0.597, "abbe_number": null, "onset_of_direct_absorption_at_1_per_μm_eV": 1.54, "onset_above_band_gap_eV": 0.66, "onset_of_direct_absorption_at_10_per_μm_eV": 2.41, "direct_absorption_at_589_nm_per_μm": 6.7, "efficiency_of_an_ideal_solar_cell_0.5_μm_thick_by_direct_absorption_percent": 14.9}, "ground_state": {"method": "r²SCAN", "program": "dft", "energy_above_hull_meV_per_atom": 0, "magnetic_order": "none"}, "notes_on_the_results": {"notes": ["Every transition is moved up by 0.54 eV, which makes the least direct gap 1.14 eV, as in HSE06. The band gap in HSE06 is 0.88 eV, and without phonons nothing is absorbed between the two.", "The transition across r²SCAN's least direct gap, at the zone-boundary point k = (0, 1, 0), is forbidden or nearly so: its Kane energy 2|p|²/m is under 0.01 eV. The first transition at that point whose mean Kane energy is 1 eV or more lies 0.81 eV higher.", "Direct absorption that is under 1 per μm, but can still matter in a thick piece, begins at the least direct gap of 1.14 eV.", "Some polarisation reaches 1 per μm at 1.50 eV, and at 1.84 eV all of them do, a spread of 0.34 eV. By axis, it is first reached at 1.84 eV along a, 1.50 eV along b and 1.65 eV along c.", "Up to 8 eV, the mean ε₂, smoothed by 0.1 eV, has a peak of 9.5 at 4.6 eV.", "Light of 589 nm lies above the direct gap, so the index there is the real part of a complex one, which we haven't tested and which can change fast with the wavelength. The mean index doesn't rise from 656 nm to 486, where it is 3.20 and 3.16, so it has no Abbe number.", "Sunlight (AM1.5G) offers 52.1 mA/cm² above the band gap of 0.88 eV, of which a film 500 nm thick on a mirror, with no reflection at its front, absorbs 27.8 by direct transitions. With only the radiative loss of a perfect absorber with that gap, a film's efficiency would be 14.9%.", "The onsets share the error of HSE06's gap. In our tests on 27 semiconductors to which it gave under 1 eV, HSE06 missed the measured gap by 0.2 eV on average.", "The remaining notes are on the crystal's structure and ground state.", "In r²SCAN, a gap as narrow as this crystal's is often half the real one, or less."]}, "run_times": {"this_property": ["HSE06 single point with band energies (16 atoms, 96 k-points, bands at 1 k-point): 57 s on 32 vCPUs (Intel Xeon).", "r²SCAN single point with independent-particle optics, 2 runs (16 atoms, 192 k-points): 45 s (1 k-point for the optics, 65 empty bands) and 18 min (91 empty bands, k·p interpolation between the k-points) on 4 vCPUs (Intel Xeon).", "Together these used 1.8 vCPU-hours."]}}